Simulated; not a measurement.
{"formula": "Ag2Au4Sb", "space_group": "I4/mmm", "property": "Mössbauer parameters", "of": {"nucleus": "121Sb"}, "method": {"name": "r²SCAN", "program": "dft", "known_error": "In our tests its isomer shifts missed 16 measured ones by 0.5 mm/s on average, and its quadrupole couplings missed 83 measured ones of various elements, three of them Sb's, by 10% in the median."}, "notes": ["The parameters are for atoms at rest. Velocities are for the γ ray of 37.13 keV. The coupling is eQVzz, for the ground level's tabulated quadrupole moment Q of −543 mb (Stone, IAEA, INDC(NDS)-0833, 2021).", "The isomer shift is against InSb, from the density at the nucleus by a straight line that is fitted to the measured shifts of 16 sites. In our tests that line put InSb itself at +0.47 mm/s, and not at zero. How well it ranks similar crystals hasn't been tested.", "Spin–orbit coupling is left out, which can move the gradients at and beside Au and Sb. In our tests it moved some heavy elements' by next to nothing, and Bi's in Bi₂Se₃ by over half."], "values": {"sites": {"Sb": {"isomer_shift_mm_per_s": -5.19, "quadrupole_coupling_mm_per_s": -5.11, "Vzz_1e21_V_per_m2": 11.7, "asymmetry": 0, "Vzz_axis": "along c"}}}, "structure": {"cell": {"a": 6.975, "c": 5.553}, "sites": [["Ag", "4d", 0, 0.5, 0.25], ["Au", "8h", 0.2947, 0.2947, 0], ["Sb", "2a", 0, 0, 0]], "relaxed_in": "r²SCAN", "starting_structure": "a calculated one from the Alexandria database"}, "ground_state": {"method": "r²SCAN", "program": "dft", "energy_above_hull_meV_per_atom": 125, "magnetic_order": "none"}, "notes_on_the_results": {"notes": ["By Löwdin's projections, Sb's valence shell holds 1.95 s and 3.32 p electrons, of which the p orbital along the axis of Vzz holds 1.07 electrons, and the two across it 1.13 each on average. These counts move charge from anions to cations, so they compare only between sites with like neighbours, and to about 0.03 electron. In our tests an imbalance of under 0.2 electron followed the gradient poorly. In a few test crystals an s electron was worth about −19 mm/s of shift, and a p electron +1."]}, "run_times": {"this_property": ["r²SCAN single point with electric field gradients (7 atoms, 2,916 k-points): 8 s on 16 vCPUs (AMD EPYC).", "r²SCAN single point with electric field gradients (7 atoms, 1,372 k-points): 31 s on 4 vCPUs (Intel Xeon).", "r²SCAN single point (7 atoms, 9×9×9 k-mesh): 32 s on 4 vCPUs (Intel Xeon).", "Together these used 6.3 vCPU-minutes."]}}